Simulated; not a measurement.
{"formula": "C15H12N4", "space_group": "P-1", "property": "spin–orbit splittings at the band edges", "method": {"name": "r²SCAN with spin–orbit coupling", "program": "dft", "known_error": "In our tests on 11 semiconductors with no atom heavier than tellurium, r²SCAN's split-off energies were typically 5% under the measured ones (in Carrier and Wei, arXiv:cond-mat/0403409), while its gaps are usually too narrow, and its spin splittings have had only one test against measurement (Sakano et al., arXiv:1205.3005)."}, "notes": ["The bands, and so the gap, were made self-consistent with spin–orbit coupling, with no atom moved.", "The crystal has an inversion, which with time reversal keeps every level twofold, so no band's spins are split.", "Coordinates of k are in the reciprocal axes of the conventional cell.", "The remaining notes are on the crystal's structure and ground state.", "In a crystal of molecules, the gap in r²SCAN+rVV10 was typically 35 to 45% narrower than by G₀W₀ in our tests."], "values": {"r²SCAN_gap_without_the_coupling_eV": 3.68, "r²SCAN_gap_with_the_coupling_eV": 3.68, "valence_top_at": "zone-boundary point k = (0, 0.5, 0)", "conduction_bottom_at": "zone-boundary point k = (0, 0.5, 0)", "valence_spin_splitting_meV": 0, "valence_spin_splitting_coefficient_α_eV_Å": 0, "conduction_spin_splitting_meV": 0, "conduction_spin_splitting_coefficient_α_eV_Å": 0}, "structure": {"cell": {"a": 6.606, "b": 8.788, "c": 10.667, "alpha": 90.37, "beta": 103.27, "gamma": 99.64}, "sites": [["C", "2i", 0, 0.0255, 0.2505], ["C", "2i", 0.2023, 0.1467, 0.2854], ["C", "2i", 0.2052, 0.9084, 0.785], ["C", "2i", 0.2279, 0.2532, 0.1787], ["C", "2i", 0.232, 0.8065, 0.679], ["C", "2i", 0.2433, 0.1979, 0.0591], ["C", "2i", 0.2374, 0.65, 0.6956], ["C", "2i", 0.2359, 0.4118, 0.195], ["C", "2i", 0.2571, 0.2997, 0.9609], ["C", "2i", 0.253, 0.8638, 0.56], ["C", "2i", 0.2536, 0.5037, 0.0909], ["C", "2i", 0.2616, 0.561, 0.5933], ["C", "2i", 0.2699, 0.4002, 0.6101], ["C", "2i", 0.2692, 0.6677, 0.1071], ["C", "2i", 0.2772, 0.7648, 0.4643], ["H", "2i", 0.0059, 0.0492, 0.6686], ["H", "2i", 0.0091, 0.9516, 0.1701], ["H", "2i", 0.208, 0.2144, 0.3728], ["H", "2i", 0.2116, 0.8437, 0.8725], ["H", "2i", 0.2275, 0.5977, 0.7866], ["H", "2i", 0.2437, 0.0759, 0.0426], ["H", "2i", 0.2321, 0.4642, 0.2869], ["H", "2i", 0.2655, 0.2581, 0.8665], ["H", "2i", 0.2532, 0.9855, 0.5431], ["H", "2i", 0.2957, 0.8075, 0.3716], ["H", "2i", 0.3383, 1.0052, 0.806], ["H", "2i", 0.3362, 0.085, 0.3066], ["N", "2i", 0.2601, 0.4508, 0.9739], ["N", "2i", 0.2769, 0.2711, 0.6264], ["N", "2i", 0.2805, 0.6146, 0.4785], ["N", "2i", 0.286, 0.8001, 0.1218]], "relaxed_in": "r²SCAN+rVV10", "starting_structure": "a measured one from the Crystallography Open Database"}, "ground_state": {"method": "r²SCAN+rVV10", "program": "dft", "energy_above_hull_meV_per_atom": 247, "magnetic_order": "none"}, "notes_on_the_results": {"notes": ["Without the coupling, neither edge is a threefold level that lies clear of the other bands, so no split-off energy is given.", "The remaining notes are on the crystal's structure and ground state.", "Its volume ends 7% smaller than in the measured structure from which it began. The calculation leaves out thermal and zero-point expansion."]}, "run_times": {"this_property": ["r²SCAN single point, 2 runs (62 atoms): 8 s (18 k-points) and 31 s (72 k-points) on 16 vCPUs (Intel Xeon).", "r²SCAN single point with band energies, 2 runs (62 atoms, 18 k-points): 11 s (bands at 15 k-points) and 18 s (bands at 82 k-points) on 16 vCPUs.", "r²SCAN+SOC single point with band energies (62 atoms, 18 k-points, with a search for the band edges over many further k-points): 21 s on 16 vCPUs (AMD EPYC).", "Together these used 24 vCPU-minutes."]}}